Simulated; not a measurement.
{"formula": "Y2CuGe4O12", "space_group": "P-1", "property": "refractive index and optical absorption", "method": {"name": "r²SCAN by independent particles, moved to HSE06's gap, without excitons, local fields, phonons or spin–orbit coupling", "program": "dft", "known_error": "We have no test on magnets, and in our tests on 54 other crystals with direct gaps over 1.2 eV, it missed the refractive index measured below the gap by 3% on average."}, "notes": ["The onsets share the error of HSE06's gap. In our tests on nine magnetic oxides of copper, HSE06's gap was always wider than the measured one, by 1.4 eV on average.", "Coordinates of k are in the reciprocal axes of the conventional cell.", "The remaining notes are on the crystal's structure and ground state.", "r²SCAN can choose the wrong magnetic order, or give one to a crystal that really has none."], "caution": "Some of these results are doubtful; see the notes after them.", "values": {"refractive_index_at_long_wavelengths": 1.74, "electronic_permittivity": 3.01, "refractive_index_at_589_nm": 1.75, "refractive_index_at_589_nm_by_polarisation": {"at 34° from b": 1.71, "at 23° from c": 1.77, "at 52° from a": 1.78}, "birefringence_at_long_wavelengths": 0.066, "birefringence_at_589_nm": 0.07, "abbe_number": 56, "onset_of_direct_absorption_at_1_per_μm_eV": 5.35, "onset_above_band_gap_eV": 1.04, "onset_of_direct_absorption_at_10_per_μm_eV": 5.88, "direct_absorption_at_589_nm_per_μm": 0, "efficiency_of_an_ideal_solar_cell_0.5_μm_thick_by_direct_absorption_percent": 0.0}, "structure": {"cell": {"a": 4.921, "b": 7.207, "c": 7.931, "alpha": 66.37, "beta": 87.04, "gamma": 77.26}, "sites": [["Y", "2i", 0.0462, 0.7693, 0.4522], ["Cu", "1a", 0, 0, 0], ["Ge", "2i", 0.4201, 0.3829, 0.7954], ["Ge", "2i", 0.4597, 0.1673, 0.2221], ["O", "2i", 0.2168, 0.4232, 0.6074], ["O", "2i", 0.2272, 0.0656, 0.388], ["O", "2i", 0.2532, 0.7743, 0.1916], ["O", "2i", 0.2483, 0.0067, 0.7982], ["O", "2i", 0.2654, 0.3049, 0.0102], ["O", "2i", 0.4163, 0.6551, 0.7142]], "relaxed_in": "r²SCAN", "starting_structure": "a calculated one from the Open Quantum Materials Database"}, "ground_state": {"method": "r²SCAN", "program": "dft", "energy_above_hull_meV_per_atom": 25, "magnetic_order": "ferromagnetic", "kind_of_order_is_decided_in_this_method": false}, "notes_on_the_results": {"notes": ["Every transition is moved up by 2.39 eV, which makes the least direct gap 4.61 eV, as in HSE06. The band gap in HSE06 is 4.30 eV, and without a phonon or the flip of a spin nothing is absorbed between the two.", "The transition across r²SCAN's least direct gap, at the zone-boundary point k = (0.5, 0, 0), is forbidden or nearly so: its Kane energy 2|p|²/m is under 0.01 eV. No transition at that point up to 3.0 eV higher has a mean Kane energy of 1 eV.", "Direct absorption that is under 1 per μm, but can still matter in a thick piece, begins at the least direct gap of 4.61 eV.", "Some polarisation reaches 1 per μm at 4.64 eV, and each has done so by 5.46 eV. But they don't all reach it at once until 5.62 eV.", "Up to 12 eV, the mean ε₂, smoothed, has a peak of 0.77 at 6.0 eV.", "The shift exceeds the gap that it corrects, so the strength of the absorption near the edge is uncertain. Where that absorption is strong, the index is uncertain too, even at long wavelengths. In a magnet one shift for all transitions is crude, and those within an ion's own shell, which colour many such crystals, are missing.", "The remaining notes are on the crystal's structure and ground state.", "The magnetic order is undecided, since the lowest states are too close to rank with confidence.", "The gap depends on the order: in r²SCAN and on the same k-points, another state, with opposed spins and no net moment, has a gap that is 0.08 eV wider.", "Without a U, the gap in r²SCAN of a compound with moments on an open d shell can be several times too narrow."]}, "run_times": {"this_property": ["HSE06 single point with band energies (19 atoms, 40 k-points, bands at 7 k-points, spin-polarised): 86 s on 16 vCPUs (AMD EPYC).", "r²SCAN single point with independent-particle optics, 2 runs (19 atoms, 192 k-points, spin-polarised): 66 s (1 k-point for the optics, 37 empty bands) and 8.6 min (66 empty bands) on 16 vCPUs (AMD EPYC).", "Together these used 3.0 vCPU-hours."]}}